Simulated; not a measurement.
{"formula": "Ba6PtTi5O18", "space_group": "P3m1", "property": "Bader charges", "method": {"name": "r²SCAN, with Bader's analysis of the density", "program": "our DFT code", "known_error": "In our tests on over 100 crystals, our DFT code's and VASP's mean charges of an element differed by 0.01 e in the median, and by about 0.3 e at most, in perchlorates, where our DFT code's match a calculation with all the electrons."}, "notes": ["Sites are numbered by element in the order of the structure's list, and are given only where an element's atoms differ by 0.05 e or more.", "A Bader charge is not an oxidation state: in a salt it's usually smaller, and in an alloy it also counts how the atoms share the space.", "Our own script averages the atoms' charges, and gives any maximum of the density on a bond between two like atoms of a non-metal or metalloid to those atoms.", "The values leave out spin–orbit coupling.", "The remaining notes are on the crystal's structure and ground state.", "In our tests on compounds of Rh, Ir, Pd, Pt or Au with oxygen or a halogen, the gap in r²SCAN was typically 30 to 50% narrower than HSE06's, which may itself be too wide.", "With spin–orbit coupling a gap in r²SCAN is usually too narrow, so it needn't be nearer the real one than the gap without."], "structure": {"cell": {"a": 5.732, "c": 14.091}, "sites": [["Ba", "1a", 0, 0, 0], ["Ba", "1a", 0, 0, 0.3074], ["Ba", "1b", "1/3", "2/3", 0.1535], ["Ba", "1b", "1/3", "2/3", 0.6533], ["Ba", "1c", "2/3", "1/3", 0.4965], ["Ba", "1c", "2/3", "1/3", 0.8077], ["Pt", "1a", 0, 0, 0.7487], ["Ti", "1a", 0, 0, 0.5526], ["Ti", "1b", "1/3", "2/3", 0.3987], ["Ti", "1b", "1/3", "2/3", 0.9012], ["Ti", "1c", "2/3", "1/3", 0.0541], ["Ti", "1c", "2/3", "1/3", 0.2448], ["O", "3d", 0.1664, 0.8336, 0.4882], ["O", "3d", 0.1707, 0.8293, 0.8313], ["O", "3d", 0.4973, 0.5027, 0.3281], ["O", "3d", 0.5, 0.5, 0.9908], ["O", "3d", 0.8161, 0.1839, 0.1596], ["O", "3d", 0.8487, 0.1513, 0.6566]], "relaxed_in": "r²SCAN", "starting_structure": "a calculated one from the Materials Project"}, "values": {"mean_charges_e": {"Ba": 1.6, "Pt": 1.55, "Ti": 2.29, "O": -1.26}, "charges_of_unlike_sites_e": {"Ti1": 2.27, "Ti2": 2.33, "Ti3": 2.31, "Ti4": 2.26, "Ti5": 2.29, "O1": -1.3, "O2": -1.19, "O3": -1.3, "O4": -1.29, "O5": -1.29, "O6": -1.15}, "mean_basin_volumes_Å3": {"Ba": 21.4, "Pt": 12.0, "Ti": 6.9, "O": 12.6}}, "ground_state": {"method": "r²SCAN", "program": "our DFT code", "energy_above_hull_meV_per_atom": 0, "magnetic_order": "none"}, "run_times": {"this_property": ["Our DFT code, r²SCAN single point with Bader charges (30 atoms, 144 k-points): 30 s on 16 vCPUs (AMD EPYC)."]}}